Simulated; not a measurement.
{"fragment": "WBr", "formula": "WBr", "face": "tetragonal WSi₂(112)", "about": "Part of a network of reactions for the thermal atomic layer deposition of WSi2 on itself. The slab was cut from the crystal at rev-vdW-DF2's lattice (a = 3.226, c = 7.858 Å), and is 8.4 Å thick, with its lowest 57% of atoms held and Si outermost. In rev-vdW-DF2 it had the lowest surface energy of 19 endings of 9 low-index faces that aren't polar, each in its smallest cell, at chemical potentials midway between those of the film's equilibria with its two neighbouring solids. In rev-vdW-DF2's tests of this slab with Cl, CO and an adatom, a finer k-mesh than the energies' moved an energy of adsorption by up to 0.005 eV (0.3%), a wider cell (where the site was the same) by 0.04 eV (2.4%), and more held layers by 0.09 eV (5.5%), where the percentages are of those energies' mean size. Its outer atoms shift off their symmetric places, in patterns that lie within 0.02 eV a cell of one another. The film is taken to be this form of the crystal, though it may grow in another, or be amorphous.", "method": "Plane-wave PAW DFT. rev-vdW-DF2 made the structures and vibrations, from starts that learned potentials proposed, and r²SCAN+rVV10, optB88-vdW and RPBE are single points on those structures. optB88-vdW is close kin to rev-vdW-DF2, so their agreement shows little, and RPBE has no dispersion, so it binds large fragments too weakly. A star marks what is adsorbed. Each fragment is alone in its cell on a clean face, where a film that grows is crowded and rough. Energies are electronic, with no zero-point energy unless they say so. The slab is W24Si60, with its lowest 48 atoms held, in a cell of 1.24 nm² by 25 Å, with a dipole correction. Its k-mesh is 2×2 shifted for structures and 3×3 for energies, which are extrapolated from a Gaussian smearing of 0.2 eV. Each energy had a search for lower electronic states. rev-vdW-DF2's also tested for a magnet, and the other methods have spin only where it found one. Free molecules and solids were relaxed in rev-vdW-DF2 too, in cells and meshes of their own, and each method has one cutoff for them and the slab. Atoms count as bonded within 1.22 times the sum of their covalent radii plus 0.1 Å, and hollows of different stacking aren't told apart. Wavenumbers are with the slab held still, so by the reduced mass the stretch of a bond to one of its atoms is too low, by up to about half where that atom is much the lighter.", "search": "The learned potential PET-MAD relaxed 40 starts, which were made by docking it at random sites. It then tried 16 changes to the lowest. Another learned potential relaxed 48 more starts. DFT relaxed 2 of the proposed structures.", "known_errors": ["Against 9 binding energies of H, O and small molecules on Ru, Rh and Ir, derived from measurements, the mean absolute error was 0.33 eV (29% of the mean size) in rev-vdW-DF2, 0.49 (43%) in r²SCAN+rVV10, 0.33 (29%) in optB88-vdW and 0.29 (25%) in RPBE. In rev-vdW-DF2, all of them were too strong. RPBE's error is mostly that of NH₃ and two alkanes, which it binds too weakly or not at all. In rev-vdW-DF2, 7 differences between them of over 0.2 eV (0.61 on average) were 25% off, and 100% had the right sign. So rev-vdW-DF2 missed our pass mark (0.2 eV and 25%, with differences under 50% off and 85% right in sign). Trends between faces are barely tested. No measured case had a halogen, a precursor or a large ligand, or was on Mo or a compound.", "In all 26 whole reactions that were checked against tabulated enthalpies (of metal halides, carbonyls and RuO₄), all four methods put the way from the gaseous precursor to the film too far uphill, by a mean 1.6 to 1.9 eV a molecule (47% to 57% of the mean size). Their spread doesn't show this error, and how it's shared among the steps is unknown.", "A random 75 early fragments were searched again, about three times as hard and from another seed. In rev-vdW-DF2 that found a state over 0.1 eV lower (3% of a mean formation energy) in 6 of them, by at most 0.8 eV. The larger ones among them had had about 50 to 65 starts on PET-MAD, where later ones have 112."], "formation_energy_eV": {"reaction": "W(solid) + HBr(g) → WBr* + 0.5 H2(g)", "rev-vdW-DF2": -1.14, "r²SCAN+rVV10": -1.26, "optB88-vdW": -1.21, "RPBE": -1.05, "range": "0.21 eV, 18% of their mean size (0.12 eV without RPBE)", "signs": "agree"}, "in_rev-vdW-DF2": {"bonded": "W to 5 Si and 2 W", "bonds_to_the_slab_Å": {"W1–Si(s)": [2.49, 2.5, 2.51, 2.58, 2.58], "W1–W(s)": [3.23, 3.23]}, "own_bonds_Å": {"W1–Br2": 2.42}, "bader_charge_e": -0.05, "bader_charges_e": {"W1": 0.41, "Br2": -0.46}, "work_function_eV": {"clean": 4.63, "with_it": 4.78}, "d_band_centre_of_the_bonded_atoms_when_clean_eV": -0.31, "largest_move_of_a_slab_atom_Å": 0.3, "wavenumbers_cm-1": "30 38 120 130 149 256", "poses_and_their_eV_above_it_on_the_structures_mesh": [["W to 5 Si and 2 W", 0.0], ["W to 4 Si and 1 W", 1.5]], "structure_Å": "W1 0.00 0.00 0.75; Br2 -0.02 -0.03 3.16; Si(s) 0.01 0.02 -1.83; W(s) -0.77 2.46 -1.20; W(s) 2.46 -0.76 -1.20; Si(s) -1.59 -1.60 -0.50; Si(s) 1.60 1.59 -0.32; Si(s) -2.26 0.81 0.04; Si(s) 0.82 -2.27 0.04"}, "run_times": ["a search for a fragment's poses with the learned potential PET-MAD (86 atoms): 167 s on 16 vCPUs (AMD EPYC).", "relaxations with a learned potential, and not DFT (86 atoms): 9 s on one shared H100.", "rev-vdW-DF2 relaxation of a slab, 3 runs (84 to 86 atoms): 26 to 158 s each on 16 vCPUs (AMD EPYC).", "rev-vdW-DF2 single point on a slab, with a search for lower electronic states, 3 runs (84 to 86 atoms): 16 to 194 s each on 16 vCPUs (AMD EPYC).", "r²SCAN+rVV10 single point on a slab, with a search for lower electronic states, 2 runs (84 to 86 atoms): 82 to 312 s each on 16 vCPUs (AMD EPYC, Intel Xeon).", "optB88-vdW single point on a slab, with a search for lower electronic states, 2 runs (84 to 86 atoms): 29 to 92 s each on 16 vCPUs (AMD EPYC, Intel Xeon).", "RPBE single point on a slab, with a search for lower electronic states, 2 runs (84 to 86 atoms): 19 to 29 s each on 16 vCPUs (AMD EPYC).", "rev-vdW-DF2 force constants of an adsorbate by finite differences in the DFT code (86 atoms): 118 s on 16 vCPUs (AMD EPYC)."]}